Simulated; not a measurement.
{"film": "amorphous Ga–Zn oxide (Ga:Zn = 5:1)", "defect": "one H in an oxygen vacancy", "method": "Plane-wave PAW DFT in VASP 6.6.1, with the potentials In_d, Ga_d_GW, Zn, O and H, at 450 eV, in a periodic amorphous cell of about 72 metal atoms, made self-consistent at the one k-point (¼, ¼, ¼). Each run begins with a rough one in PBEsol, which in a charged cell gives a BRMIX warning, as it starts from neutral atoms. Every run is a single point at a structure that r²SCAN relaxed in our DFT code, in a cell that a learned potential had quenched. A defect's structure is a minimum from a search about one site. It needn't be the lowest there, nor its charge the stable one. The cell has one defect for about 100 O, and a uniform background cancels any charge. Its O are matched to the perfect film's by the least movement, which also names any vacant site, and a distance from the defect is from the nearest of that site and its H. r²SCAN and LAK are meta-GGAs, and HSE06 is a screened hybrid. A quadrupole coupling, as NMR sees it, is C_Q = eQV_zz/h, where V_zz is the largest principal value in size of the electric field gradient at the nucleus, with the atoms at rest and no spin. η is that tensor's asymmetry, from 0 to 1, and near 1 the sign of C_Q means little. Q is 2.85783 for ²H, −25.58 for ¹⁷O, 772 for ¹¹⁵In, 107 for ⁷¹Ga and 122 for ⁶⁷Zn, in mb (Pyykkö, Mol. Phys. 116, 1328, 2018), the last good to 8%. The cores are frozen, so their polarisation is left out. The atoms described are any H, any hydroxyl's O, the nearest metal to any H on metal and, where electrons are trapped, the nearby metal or pair of metals whose spheres gain most s electrons in r²SCAN. Beside an H, those must also match the metals that hold the electrons in our DFT code. If that leaves no O or no metal, the most changed one is added, which is that within 4 Å whose 1s level the defect moves most, up or down. In, Ga and Zn count as bonded to O within 2.65, 2.35 and 2.5 Å, and to H within 2.45, 2.2 and 2.25, and H to O within 1.3.", "film's_making": "The film is modelled by 8 cubic, periodic and stoichiometric cells of 174 atoms, with no surface and no hydrogen of their own. A learned potential cooled each from a melt, at 10 K/ps from 1,900 to 700 K, at no pressure. r²SCAN relaxed the cells to zero pressure, though a cube keeps a shear stress of about 1 GPa, and aged them: it put a vacancy (neutral, and +2) or a proton at each O, or a hydride beside each metal atom, relaxed, undid that and relaxed again, and kept any form that was over 0.04 eV lower with no O–O or metal–metal bond. A wider search can still find lower ones. A sputtered or ALD film isn't made so, and its structure may differ.", "known_errors": "Against PySCF's r²SCAN with all electrons in 11 small molecules, the gradients at In, Ga and Zn were on average 10 to 12% too small with the usual potentials, and 2 to 4% with semicore ones, which free the next s and p shells. With either they were about 4% too small at O, and 3% too large at H. In four cells of amorphous InGaZnO₄, semicore potentials raised In's by 10%, Ga's by 9% and Zn's by 4%. No value here is corrected for that. In five defects' cells with the usual potentials, a cutoff of 600 eV or four k-points moved an element's in r²SCAN by under 1% on average. No larger cell was tried, and no second code has repeated a film.", "lab_check": "Against seven measured couplings of Zn, Ga and O in crystalline oxides and hydroxides, r²SCAN's median miss was 20%, which misses our bar of 15%, LAK's 20% and HSE06's 18%. r²SCAN's were 20 to 26% too small at three Ga, 43% at the one Zn, and up to 17% too large at three O. With semicore potentials, which we tried afterwards, its median miss was 18%. We found none at In or H, or in a film.", "series": "Quadrupole couplings: single H atoms in oxygen vacancies in amorphous Ga–Zn oxide (Ga:Zn = 5:1)", "cell": {"name": "cell 8, site 133", "atoms_with_no_defect": "Ga60 Zn12 O102", "side_Å": 12.8, "film's_density_g/cm³": 5.2}, "charge": "+1", "hydrogen_is": "H on metal", "metals_about_the_vacant_site_in_the_perfect_film": "Ga3", "atoms_within_4_Å_of_the_defect_or_described_below,_by_their_numbers_in_this_cell,_xyz_in_Å": "the vacant site: -2.67 1.27 2.56; H 173: 0.00 0.00 0.00; O 125: -2.60 1.01 3.90; Ga 51: 1.31 -0.34 0.78; O 139: -1.17 1.21 1.66; Ga 23: -1.49 2.58 3.04; Ga 25: -1.93 -0.46 1.58; Ga 4: -4.46 0.96 4.08; O 116: -3.60 -0.37 0.77; Ga 37: -0.71 2.50 0.29; O 78: 1.29 -2.23 0.72; Ga 20: -0.17 -2.69 -0.39; O 167: 2.70 0.47 -0.11; O 106: -1.57 -2.15 0.75; O 122: -0.15 -1.88 -2.08; Ga 2: -1.42 -0.30 4.61; O 140: -5.58 1.22 2.66; O 171: -1.57 -1.41 3.16; O 84: -2.35 3.64 4.38; O 154: 1.40 0.76 -2.63; O 93: 1.79 0.00 2.55; O 153: -0.97 3.78 1.63; O 170: 1.47 2.45 1.48; O 75: 0.44 3.02 -1.07; Ga 8: -5.37 0.05 1.25; O 94: 0.09 2.50 3.99; O 141: -2.36 2.31 -0.60; Ga 52: 1.00 -0.93 -3.20; Zn 70: -3.70 1.02 -0.83; O 114: -4.64 2.30 5.32; Ga 40: 0.30 2.38 -2.81; O 101: -4.75 -0.72 4.88; Ga 31: -2.94 2.78 5.95; O 110: -5.40 3.94 3.00; O 87: -5.46 1.60 -0.09; Ga 48: 3.05 2.40 0.49; Ga 43: 1.54 1.71 3.17; O 172: 0.24 0.23 5.09", "nuclei": [{"nucleus": "²H of atom 173", "is": "an H on metal", "neighbours_(and_how_many_O_each_metal_has)": "Ga at 1.56 Å (3 O); nearest O at 2.36 and 2.68 Å", "C_Q_MHz": {"r²SCAN": 0.073, "LAK": 0.076, "HSE06": 0.074}, "η": {"r²SCAN": 0.07, "LAK": 0.07, "HSE06": 0.07}}, {"nucleus": "¹⁷O of atom 114", "is": "the most changed O within 4 Å", "neighbours_(and_how_many_O_each_metal_has)": "Ga at 1.83 Å (4 O), Ga at 1.88 Å (4 O), Ga at 1.90 Å (4 O)", "from_the_defect_Å": 3.55, "in_the_perfect_film": "Ga at 1.84 Å (4 O), Ga at 1.88 Å (5 O), Ga at 1.93 Å (5 O)", "moved_from_there_Å": 0.17, "in_the_perfect_film_in_r²SCAN": {"C_Q_MHz": 4.77, "η": 0.17}, "C_Q_MHz": {"r²SCAN": 5.57, "LAK": 5.25, "HSE06": 5.71}, "η": {"r²SCAN": 0.02, "LAK": 0.02, "HSE06": 0.03}}, {"nucleus": "⁷¹Ga of atom 51", "is": "the nearest metal to an H on metal", "neighbours": "O at 1.83, 1.87 and 1.89 Å; H at 1.56 Å; nearest metal Ga at 3.01 Å", "from_the_defect_Å": 1.56, "in_the_perfect_film": "O at 1.83, 1.85, 1.86 and 1.89 Å; nearest metal Ga at 3.03 Å", "moved_from_there_Å": 0.24, "in_the_perfect_film_in_r²SCAN": {"C_Q_MHz": -8.0, "η": 0.48}, "C_Q_MHz": {"r²SCAN": -22.7, "LAK": -22.7, "HSE06": -23.2}, "η": {"r²SCAN": 0.94, "LAK": 0.94, "HSE06": 0.93}}], "other_atoms_within_4_Å": {"columns": "the atom (and its neighbours), its distance from the defect in Å, C_Q in MHz in the perfect film in r²SCAN, the same here in r²SCAN, LAK and HSE06, and η here in r²SCAN", "rows": ["O 125 (Ga3, was Ga4) 1.37 -2.96 5.27 5.09 5.37 0.57", "O 139 (Ga3) 1.75 5.82 5.26 4.93 5.44 0.74", "Ga 23 (5 O, was 4 O) 1.83 16.2 -11.4 -11.4 -11.9 0.60", "Ga 25 (4 O, was 5 O) 2.12 7.5 29.1 29.3 29.9 0.29", "Ga 4 (4 O, was 5 O) 2.37 -17.0 11.7 11.6 12.2 0.75", "O 116 (Ga2Zn2) 2.60 -3.07 -3.44 -3.22 -3.63 0.74", "Ga 37 (4 O) 2.61 9.8 21.5 21.7 22.2 0.84", "O 78 (Ga3) 2.68 5.93 5.44 5.06 5.63 0.28", "Ga 20 (4 O) 2.73 17.7 13.3 13.3 -13.8 0.97", "O 167 (Ga4) 2.74 -3.70 -2.50 -2.39 -2.61 0.59", "O 106 (Ga3, was Ga3Zn) 2.77 3.97 4.16 3.99 4.27 0.14", "O 122 (Ga3) 2.81 5.81 6.06 5.60 6.29 0.46", "Ga 2 (4 O) 2.86 21.0 -19.2 -19.2 -19.9 0.24", "O 140 (Ga3) 2.92 6.59 6.54 6.08 6.77 0.45", "O 171 (Ga3) 2.95 5.50 5.42 4.99 5.67 0.19", "O 84 (Ga3) 3.00 6.07 5.95 5.55 6.16 0.07", "O 154 (Ga3) 3.07 5.97 6.08 5.71 6.24 0.08", "O 93 (Ga3) 3.12 5.60 5.85 5.52 6.00 0.33", "O 153 (Ga2Zn2, was Ga2Zn) 3.17 5.32 3.73 3.58 3.82 0.87", "O 170 (Ga2Zn) 3.22 2.98 2.81 2.67 2.92 0.53", "O 75 (Ga3) 3.23 5.99 5.89 5.61 6.04 0.70", "Ga 8 (5 O) 3.24 -15.6 -14.6 -14.7 -14.9 0.40", "O 94 (Ga3) 3.34 5.43 4.74 4.49 4.90 0.14", "O 141 (Ga2Zn) 3.34 6.20 6.01 5.62 6.18 0.23", "Ga 52 (4 O) 3.48 12.8 12.5 12.5 13.0 0.76", "Zn 70 (4 O) 3.55 -26.3 -27.7 -27.9 -29.1 0.82", "Ga 40 (4 O, was 5 O) 3.69 -24.9 -20.6 -20.8 -21.6 0.84", "O 101 (Ga3) 3.70 5.65 6.33 5.89 6.56 0.06", "Ga 31 (4 O, was 5 O) 3.73 23.9 15.7 15.7 16.2 0.20", "O 110 (Ga3) 3.85 5.39 5.26 4.86 5.45 0.77", "O 87 (Ga2Zn) 3.86 -4.89 -5.14 -4.86 -5.31 0.98", "Ga 48 (5 O) 3.91 23.8 -19.5 -19.8 -20.0 0.93", "Ga 43 (4 O) 3.92 -18.6 -19.8 -19.8 -20.5 0.30", "O 172 (Ga3) 4.00 -4.26 -4.72 -4.54 -4.82 0.57"]}, "run_times": ["r²SCAN ground state, with core levels and field gradients, in VASP, 2 runs (174 atoms): 581 to 838 s each on 16 vCPUs (AMD EPYC, Intel Xeon).", "LAK ground state, with core levels and field gradients, in VASP (174 atoms): 688 s on 16 vCPUs (AMD EPYC).", "HSE06 ground state, with core levels and field gradients, in VASP (174 atoms): 2,122 s on 16 vCPUs (Intel Xeon)."]}